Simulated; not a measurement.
{"formula": "Mn2P2O7", "space_group": "P2_1/c", "property": "refractive index and optical absorption", "method": {"name": "r²SCAN+U by independent particles, moved to HSE06's gap, without excitons, local fields, phonons or spin–orbit coupling", "program": "dft", "known_error": "We have no test on magnets, and in our tests on 54 other crystals with direct gaps over 1.2 eV, it missed the refractive index measured below the gap by 3% on average."}, "notes": ["In a magnet one shift for all transitions is crude, and those within an ion's own shell, which colour many such crystals, are missing.", "The onsets share the error of HSE06's gap. We have no test on such salts of divalent manganese, and in our tests on ten ionic halides without moments, to which it gave 4 to 6 eV, HSE06 was 1.1 to 2.6 eV narrower than the measured band gap.", "The remaining notes are on the crystal's structure and ground state.", "In our tests on oxides of divalent Mn or Ni, the gap in r²SCAN with a U was mostly too narrow, by up to 1.8 eV.", "r²SCAN+U can choose the wrong magnetic order, or give one to a crystal that really has none."], "structure": {"cell": {"a": 4.547, "b": 10.328, "c": 5.407, "beta": 97.12}, "sites": [["Mn", "4e", 0.3975, 0.1534, 0.5899], ["P", "4e", 0.1418, 0.6103, 0.35], ["O", "2a", 0, 0, 0], ["O", "4e", 0.1133, 0.1977, 0.2533], ["O", "4e", 0.2878, 0.5442, 0.1438], ["O", "4e", 0.3703, 0.6781, 0.5357]], "relaxed_in": "r²SCAN+U (U = 1.7 eV on Mn)", "starting_structure": "a calculated one from the Alexandria database"}, "values": {"refractive_index_at_long_wavelengths": 1.69, "electronic_permittivity": 2.86, "refractive_index_at_589_nm": 1.71, "refractive_index_at_589_nm_by_polarisation": {"at 17° from a": 1.69, "along b": 1.71, "at 24° from c": 1.71}, "birefringence_at_long_wavelengths": 0.019, "birefringence_at_589_nm": 0.02, "abbe_number": 67, "onset_of_direct_absorption_at_1_per_μm_eV": 6.0, "onset_above_band_gap_eV": 0.86, "onset_of_direct_absorption_at_10_per_μm_eV": 7.57, "direct_absorption_at_589_nm_per_μm": 0, "efficiency_of_an_ideal_solar_cell_0.5_μm_thick_by_direct_absorption_percent": 0.0}, "measured": ["Measured on Mn2P2O7 (C2/m): refractive index 1.695 (at 589 nm)."], "ground_state": {"method": "r²SCAN+U", "program": "dft", "energy_above_hull_meV_per_atom": 0, "magnetic_order": "antiferromagnetic"}, "notes_on_the_results": {"notes": ["Every transition is moved up by 1.07 eV, which makes the least direct gap 5.14 eV, as in HSE06. That is also its band gap.", "The transition across r²SCAN+U's least direct gap is forbidden or nearly so: its Kane energy 2|p|²/m is under 0.01 eV. No transition at that point up to 3.0 eV higher has a mean Kane energy of 1 eV.", "Direct absorption that is under 1 per μm, but can still matter in a thick piece, begins at the least direct gap of 5.14 eV.", "Some polarisation reaches 1 per μm at 5.96 eV, and at 6.29 eV all of them do, a spread of 0.33 eV. The first polarisation lies at 38° from c and the last at 38° from c, 77° apart. In between, the strongest absorption falls back to 1.7 per μm, at 6.15 eV.", "Up to 12 eV, the mean ε₂, smoothed by 0.1 eV, has peaks of 2.8 at 9.8 eV and 3.2 at 11.2 eV."]}, "run_times": {"this_property": ["HSE06 single point with band energies (44 atoms, 12 k-points, bands at 6 k-points, spin-polarised): 81 s on 16 vCPUs (AMD EPYC).", "r²SCAN+U single point with independent-particle optics (44 atoms, 72 k-points, 320 bands, k·p interpolation between the k-points, spin-polarised): 3.1 min on 16 vCPUs (AMD EPYC).", "r²SCAN+U single point with independent-particle optics (44 atoms, 72 k-points, 1 k-point for the optics, 110 empty bands, spin-polarised): 55 s on 16 vCPUs (AMD EPYC).", "Together these used 86 vCPU-minutes."]}}